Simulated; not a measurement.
{"formula": "CsMnBr3", "space_group": "P6_3/mmc", "property": "the elastic constants, and the bulk, shear and Young's moduli, in a hybrid", "method": {"name": "small strains in a hybrid, starting from the crystal as relaxed in r²SCAN0", "program": "dft", "run_in": "r²SCAN0", "as_run": ["The DFT code strained the relaxed crystal in r²SCAN0. Its stresses aren't corrected for its coarse k-mesh, since r²SCAN may not hold this insulator's state."], "in_general": "The crystal is strained slightly along each independent direction, in the hybrid that relaxed it and its own magnetic order. Each cell's atoms are relaxed on a coarse k-mesh, and r²SCAN's change of stress on a fine one corrects for that, except in a magnetic or correlated insulator, or where a strain nearly closes r²SCAN's gap. The moduli are Hill's means at 0 K. The DFT code relaxes the crystal and each strained cell's atoms, and gives the stresses. Our own scripts combine them and fit the constants."}, "caution": "Some of these results are doubtful; see the notes after them.", "structure": {"cell": {"a": 7.688, "c": 6.518}, "sites": [["Cs", "2c", "1/3", "2/3", 0.25], ["Mn", "2a", 0, 0, 0], ["Br", "6h", 0.8392, 0.6784, 0.25]], "relaxed_in": "r²SCAN0", "starting_structure": "a measured one from the Crystallography Open Database"}, "values": {"bulk_modulus_in_GPa": 15, "shear_modulus_in_GPa": 6, "Young's_modulus_in_GPa": 15}, "notes_on_the_results": {"notes": ["The DFT code strained the relaxed crystal in r²SCAN0. Its stresses aren't corrected for its coarse k-mesh, since r²SCAN may not hold this insulator's state.", "Elastic constants in GPa (atoms relaxed under strains of about 1%, x along a and y in the plane of a and b, averaged over magnetic domains): C₁₁ = 27.8, C₁₂ = 9.5, C₁₃ = 5.0, C₃₃ = 41.8, C₄₄ = 1.9.", "A polycrystal, by Hill's mean: bulk modulus 15.1 GPa, shear modulus 5.8 GPa, Young's modulus 15.3 GPa, Poisson's ratio 0.33. The crystal is so anisotropic that the mean is only a rough guide, since Reuss's and Voigt's bounds put the shear modulus between 3.7 and 7.8 GPa."]}, "run_times": {"this_calculation": ["r²SCAN0 relaxation in a fixed cell for the elastic constants, 7 runs (20 atoms, 4 k-points, spin-polarised): from 17 s (2 steps) to 41 s (5 steps) on 16 vCPUs, summing to 3.9 min."]}}